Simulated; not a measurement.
{"formula": "BaSrTe2", "space_group": "R-3m", "property": "band gap under pressure", "method": {"name": "r²SCAN+rVV10, from cells of slightly less and more volume with the shape and atoms relaxed, at 0 K", "program": "dft", "known_error": "In our tests of r²SCAN on nine mostly stiff crystals without moments, the gap's dE/d ln V was on average 1.0 eV from the measured one and its dE/dP 7 meV per GPa, though a soft crystal's error per GPa can be many times that."}, "notes": ["The slopes leave out spin–orbit coupling, which can change them.", "The remaining notes are on the crystal's structure and ground state.", "The gap in r²SCAN+rVV10 is typically 20 to 30% too narrow, by our tests.", "With spin–orbit coupling a gap in r²SCAN+rVV10 is usually too narrow, so it needn't be nearer the real one than the gap without."], "values": {"gap_slope_with_pressure_meV_per_GPa": -64.9, "gap_slope_with_log_volume_eV": 2.23, "least_direct_gap_slope_with_log_volume_eV": 1.92, "hydrostatic_bulk_modulus_GPa": 34.4}, "structure": {"cell": {"a": 4.836, "c": 23.716}, "sites": [["Ba", "3a", 0, 0, 0], ["Sr", "3b", 0, 0, 0.5], ["Te", "6c", 0, 0, 0.2457]], "relaxed_in": "r²SCAN+rVV10", "starting_structure": "a calculated one from the Alexandria database"}, "ground_state": {"method": "r²SCAN+rVV10", "program": "dft", "energy_above_hull_meV_per_atom": 7, "band_gap_eV": 1.94, "band_gap_with_spin_orbit_eV": 1.68, "magnetic_order": "none"}, "notes_on_the_results": {"notes": ["With 2% less and more volume (steps of 0.02 in ln V), and the shape and atoms relaxed, the pressure changes by +0.72 and −0.66 GPa, which is a bulk modulus of 34.4 GPa. Each 1% of volume changes a by 0.34% and c by 0.32%.", "The r²SCAN+rVV10 gap changes by −46 meV when squeezed and by +43 meV when stretched, so dE/d ln V is 2.23 eV and dE/dP is −64.9 meV per GPa.", "The least direct gap changes by −40 meV when squeezed and by +37 meV when stretched, so its dE/d ln V is 1.92 eV and its dE/dP is −55.8 meV per GPa."]}, "run_times": {"this_property": ["r²SCAN+rVV10 relaxation in a fixed cell, 5 runs (4 atoms, 256 k-points): from 8 s (1 step) to 13 s (2 steps) on 4 vCPUs (AMD EPYC), summing to 55 s.", "r²SCAN+rVV10 single point with band energies, 3 runs (4 atoms, 64 k-points, bands at 26 k-points): 7 to 8 s each on 4 vCPUs (AMD EPYC), summing to 23 s.", "Together these used 5.2 vCPU-minutes."]}}